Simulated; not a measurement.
{"series": "The ions of M(NO), in the gas", "what_changes": "the central atom, M", "about": "These values are gathered from the members' own records, and the series may have further members that aren't given here. A pair of members is compared in the methods that have both. The methods disagree on it if two put it in opposite orders, each by more than any stated margin, and it's otherwise too close to tell if one is within that margin. Signs are counted likewise. A percentage is null where the mean size is within the margin. Agreement between methods doesn't show that they're right.", "quantities": [{"quantity": "the vertical ionisation energy, in eV", "methods_and_checks": ["Single points in PySCF, in a triple-zeta basis with diffuse functions (quadruple zeta for CCSD(T)), on ωB97X-D3(BJ) structures, with a shared spin–orbit shift and, unless the value is vertical, zero-point energy. A member may never have been made. The check that follows covers only the members that are marked as within it. On 24 measured vertical ionisation energies of transition metals' compounds (d⁰ and d¹⁰ halides and oxides, metallocenes and two carbonyls), ωB97M-V is off by a mean of 0.22 eV (2.3%), which passes the limit of 5% that was set beforehand, as do its trends."], "members": [{"member": "W(NO)", "note": "The doublet of W(NO) lies too close to its quartet to be sure of its spin. In ωB97M-V, W(NO) is a mixture of spins (⟨S²⟩ is 4.22, against 3.75 for a pure quartet), and no energy is corrected for that.", "ωB97M-V": 7.96, "PBE0-D3(BJ)": 8.16, "r²SCAN-D4": 8.22, "B2GP-PLYP-D3(BJ)": 8.08, "CCSD(T)": 8.11}, {"member": "Fe(NO)", "note": "The methods disagree on the spin of Fe(NO): the doublet is lower in ωB97M-V, by up to 0.10 eV. The relaxed Fe(NO) is taken as the quartet in every method. In ωB97M-V, Fe(NO)⁺ at the neutral's structure is a mixture of spins (⟨S²⟩ is 3.04, against 2.00 for a pure triplet), and no energy is corrected for that. Its own record has more doubts.", "ωB97M-V": 7.17, "PBE0-D3(BJ)": 7.37, "r²SCAN-D4": 7.34, "B2GP-PLYP-D3(BJ)": 7.38, "CCSD(T)": 7.21}, {"member": "Co(NO)", "note": "It's within the check. The methods disagree on the spin of Co(NO): the triplet is lower in r²SCAN-D4 and B2GP-PLYP-D3(BJ), by up to 0.36 eV. The relaxed Co(NO) is taken as the singlet in every method. The double hybrid lies 0.64 eV outside the other functionals' range for this value. Either side may be wrong, as where one determinant describes a species badly. Its own record has more doubts.", "ωB97M-V": 7.35, "PBE0-D3(BJ)": 7.44, "r²SCAN-D4": 7.53, "B2GP-PLYP-D3(BJ)": 6.71, "CCSD(T)": 7.19}, {"member": "Rh(NO)", "note": "The double hybrid lies 1.10 eV outside the other functionals' range for this value. Either side may be wrong, as where one determinant describes a species badly. In the reference determinant of B2GP-PLYP-D3(BJ), Rh(NO)⁺ at the neutral's structure is a mixture of spins (⟨S²⟩ is 1.26, against 0.75 for a pure doublet), which makes B2GP-PLYP-D3(BJ) less sure. Its own record has more doubts.", "ωB97M-V": 8.0, "PBE0-D3(BJ)": 8.07, "r²SCAN-D4": 8.18, "B2GP-PLYP-D3(BJ)": 9.27, "CCSD(T)": 8.28}, {"member": "Ir(NO)", "note": "ωB97M-V is 0.38 eV from CCSD(T) for this value, so the main value is unsure. The double hybrid lies 0.69 eV outside the other functionals' range for this value. Either side may be wrong, as where one determinant describes a species badly. Its own record has more doubts.", "ωB97M-V": 8.05, "PBE0-D3(BJ)": 8.27, "r²SCAN-D4": 8.31, "B2GP-PLYP-D3(BJ)": 8.99, "CCSD(T)": 8.44}], "agreement": {"margin": 0.05, "all methods": {"on_each_member's_sign": {"agree": 5, "disagree": 0}, "on_each_pair's_order": {"agree": 7, "disagree": 3}}, "PBE0-D3(BJ) against ωB97M-V": {"on_each_member's_sign": {"agree": 5, "disagree": 0}, "on_each_pair's_order": {"agree": 8, "disagree": 0, "too_close_to_tell": 2}, "mean_difference": 0.156, "mean_absolute_difference_as_percent_of_the_mean_size": 2.0, "mean_absolute_difference_in_changes_between_members_as_percent_of_their_mean_size": 17.0}, "r²SCAN-D4 against ωB97M-V": {"on_each_member's_sign": {"agree": 5, "disagree": 0}, "on_each_pair's_order": {"agree": 8, "disagree": 0, "too_close_to_tell": 2}, "mean_difference": 0.21, "mean_absolute_difference_as_percent_of_the_mean_size": 2.7, "mean_absolute_difference_in_changes_between_members_as_percent_of_their_mean_size": 10.8}, "B2GP-PLYP-D3(BJ) against ωB97M-V": {"on_each_member's_sign": {"agree": 5, "disagree": 0}, "on_each_pair's_order": {"agree": 7, "disagree": 1, "too_close_to_tell": 2}, "mean_difference": 0.38, "mean_absolute_difference_as_percent_of_the_mean_size": 8.3, "mean_absolute_difference_in_changes_between_members_as_percent_of_their_mean_size": 192.5}, "CCSD(T) against ωB97M-V": {"on_each_member's_sign": {"agree": 5, "disagree": 0}, "on_each_pair's_order": {"agree": 7, "disagree": 0, "too_close_to_tell": 3}, "mean_difference": 0.14, "mean_absolute_difference_as_percent_of_the_mean_size": 2.6, "mean_absolute_difference_in_changes_between_members_as_percent_of_their_mean_size": 55.6}}}, {"quantity": "the adiabatic ionisation energy, in eV", "methods_and_checks": ["Single points in PySCF, in a triple-zeta basis with diffuse functions (quadruple zeta for CCSD(T)), on ωB97X-D3(BJ) structures, with a shared spin–orbit shift and, unless the value is vertical, zero-point energy. A member may never have been made. Each ion has the lowest form that any start reached. Other isomers weren't searched for, and may lie lower. The check that follows covers only the members that are marked as within it. On 23 measured adiabatic ionisation energies of transition metals' compounds (small oxides, carbonyls, Cp compounds and three monofluorides), ωB97M-V is off by a mean of 0.22 eV (2.9%), which passes the limit of 5% that was set beforehand, as do its trends."], "members": [{"member": "W(NO)", "note": "The methods disagree on the spin of W(NO)⁺: the singlet is lower in B2GP-PLYP-D3(BJ), by up to 0.27 eV. The relaxed W(NO)⁺ is taken as the quintet in every method. The doublet of W(NO) lies too close to its quartet to be sure of its spin. Its own record has more doubts.", "ωB97M-V": 7.88, "PBE0-D3(BJ)": 8.08, "r²SCAN-D4": 8.16, "B2GP-PLYP-D3(BJ)": 8.02, "CCSD(T)": 8.06}, {"member": "Fe(NO)", "note": "The methods disagree on the spin of Fe(NO): the doublet is lower in ωB97M-V, by up to 0.10 eV. The relaxed Fe(NO) is taken as the quartet in every method. In ωB97M-V, Fe(NO) is a mixture of spins (⟨S²⟩ is 5.19, against 3.75 for a pure quartet), and no energy is corrected for that. Its own record has more doubts.", "ωB97M-V": 7.07, "PBE0-D3(BJ)": 7.24, "r²SCAN-D4": 7.17, "B2GP-PLYP-D3(BJ)": 7.27, "CCSD(T)": 7.04}, {"member": "Co(NO)", "note": "The methods disagree on the spin of Co(NO): the triplet is lower in r²SCAN-D4 and B2GP-PLYP-D3(BJ), by up to 0.36 eV. The relaxed Co(NO) is taken as the singlet in every method. The double hybrid lies 0.60 eV outside the other functionals' range for this value. Either side may be wrong, as where one determinant describes a species badly. Its own record has more doubts.", "ωB97M-V": 7.1, "PBE0-D3(BJ)": 7.22, "r²SCAN-D4": 7.31, "B2GP-PLYP-D3(BJ)": 6.5, "CCSD(T)": 6.97}, {"member": "Rh(NO)", "note": "ωB97M-V is 0.36 eV from CCSD(T) for this value, so the main value is unsure. In the reference determinant of CCSD(T), Rh(NO)⁺ is a mixture of spins (⟨S²⟩ is 0.92, against 0.75 for a pure doublet), which makes CCSD(T) less sure.", "ωB97M-V": 7.81, "PBE0-D3(BJ)": 7.9, "r²SCAN-D4": 8.05, "B2GP-PLYP-D3(BJ)": 8.29, "CCSD(T)": 8.17}, {"member": "Ir(NO)", "note": "ωB97M-V is 0.45 eV from CCSD(T) for this value, so the main value is unsure. The double hybrid lies 0.65 eV outside the other functionals' range for this value. Either side may be wrong, as where one determinant describes a species badly. Its own record has more doubts.", "ωB97M-V": 7.89, "PBE0-D3(BJ)": 8.15, "r²SCAN-D4": 8.24, "B2GP-PLYP-D3(BJ)": 8.89, "CCSD(T)": 8.34}], "agreement": {"margin": 0.05, "all methods": {"on_each_member's_sign": {"agree": 5, "disagree": 0}, "on_each_pair's_order": {"agree": 7, "disagree": 2, "too_close_to_tell": 1}}, "PBE0-D3(BJ) against ωB97M-V": {"on_each_member's_sign": {"agree": 5, "disagree": 0}, "on_each_pair's_order": {"agree": 8, "disagree": 0, "too_close_to_tell": 2}, "mean_difference": 0.168, "mean_absolute_difference_as_percent_of_the_mean_size": 2.2, "mean_absolute_difference_in_changes_between_members_as_percent_of_their_mean_size": 17.4}, "r²SCAN-D4 against ωB97M-V": {"on_each_member's_sign": {"agree": 5, "disagree": 0}, "on_each_pair's_order": {"agree": 8, "disagree": 0, "too_close_to_tell": 2}, "mean_difference": 0.236, "mean_absolute_difference_as_percent_of_the_mean_size": 3.1, "mean_absolute_difference_in_changes_between_members_as_percent_of_their_mean_size": 23.6}, "B2GP-PLYP-D3(BJ) against ωB97M-V": {"on_each_member's_sign": {"agree": 5, "disagree": 0}, "on_each_pair's_order": {"agree": 7, "disagree": 1, "too_close_to_tell": 2}, "mean_difference": 0.244, "mean_absolute_difference_as_percent_of_the_mean_size": 6.4, "mean_absolute_difference_in_changes_between_members_as_percent_of_their_mean_size": 146.3}, "CCSD(T) against ωB97M-V": {"on_each_member's_sign": {"agree": 5, "disagree": 0}, "on_each_pair's_order": {"agree": 7, "disagree": 1, "too_close_to_tell": 2}, "mean_difference": 0.166, "mean_absolute_difference_as_percent_of_the_mean_size": 3.0, "mean_absolute_difference_in_changes_between_members_as_percent_of_their_mean_size": 64.0}}}, {"quantity": "the adiabatic electron affinity, in eV", "methods_and_checks": ["Single points in PySCF, in a triple-zeta basis with diffuse functions (quadruple zeta for CCSD(T)), on ωB97X-D3(BJ) structures, with a shared spin–orbit shift and, unless the value is vertical, zero-point energy. A member may never have been made. Each ion has the lowest form that any start reached. Other isomers weren't searched for, and may lie lower. The check that follows covers only the members that are marked as within it. On 36 measured adiabatic electron affinities of transition metals' compounds (mostly oxides and carbonyls, with only two halides), ωB97M-V is off by a mean of 0.20 eV (9.8%), which passes the limit of 12% that was set beforehand, as do its trends."], "members": [{"member": "W(NO)", "note": "The methods disagree on the spin of W(NO)⁻: the singlet is lower in B2GP-PLYP-D3(BJ), by up to 0.29 eV. The relaxed W(NO)⁻ is taken as the triplet in every method. The doublet of W(NO) lies too close to its quartet to be sure of its spin. Its own record has more doubts.", "ωB97M-V": 1.79, "PBE0-D3(BJ)": 1.52, "r²SCAN-D4": 1.49, "B2GP-PLYP-D3(BJ)": 1.83, "CCSD(T)": 1.96}, {"member": "Fe(NO)", "note": "The methods disagree on the spin of Fe(NO): the doublet is lower in ωB97M-V, by up to 0.10 eV. The relaxed Fe(NO) is taken as the quartet in every method. In ωB97M-V, Fe(NO) is a mixture of spins (⟨S²⟩ is 5.19, against 3.75 for a pure quartet), and no energy is corrected for that. Its own record has more doubts.", "ωB97M-V": 1.44, "PBE0-D3(BJ)": 1.23, "r²SCAN-D4": 1.29, "B2GP-PLYP-D3(BJ)": 1.32, "CCSD(T)": 1.45}, {"member": "Co(NO)", "note": "The methods disagree on the spin of Co(NO): the triplet is lower in r²SCAN-D4 and B2GP-PLYP-D3(BJ), by up to 0.36 eV. The relaxed Co(NO) is taken as the singlet in every method. In ωB97M-V, Co(NO) is a mixture of spins (⟨S²⟩ is 1.95, against 0.00 for a pure singlet), and no energy is corrected for that. Its own record has more doubts.", "ωB97M-V": 1.32, "PBE0-D3(BJ)": 1.35, "r²SCAN-D4": 1.31, "B2GP-PLYP-D3(BJ)": 1.49, "CCSD(T)": 1.39}, {"member": "Rh(NO)", "note": "In B2GP-PLYP-D3(BJ) the vertical affinity is above the adiabatic one, by up to 0.39 eV in electronic energy, which a method's own lowest structures and states couldn't give. These are single points on ωB97X-D3(BJ)'s, so at least one of the two values is poor there. In the reference determinant of B2GP-PLYP-D3(BJ), Rh(NO)⁻ is a mixture of spins (⟨S²⟩ is 1.03, against 0.75 for a pure doublet), which makes B2GP-PLYP-D3(BJ) less sure.", "ωB97M-V": 0.74, "PBE0-D3(BJ)": 0.95, "r²SCAN-D4": 1.1, "B2GP-PLYP-D3(BJ)": 0.42, "CCSD(T)": 0.97}, {"member": "Ir(NO)", "ωB97M-V": 1.37, "PBE0-D3(BJ)": 1.49, "r²SCAN-D4": 1.61, "B2GP-PLYP-D3(BJ)": 1.26, "CCSD(T)": 1.55}], "agreement": {"margin": 0.05, "all methods": {"on_each_member's_sign": {"agree": 5, "disagree": 0}, "on_each_pair's_order": {"agree": 6, "disagree": 4}}, "PBE0-D3(BJ) against ωB97M-V": {"on_each_member's_sign": {"agree": 5, "disagree": 0}, "on_each_pair's_order": {"agree": 6, "disagree": 2, "too_close_to_tell": 2}, "mean_difference": -0.024, "mean_absolute_difference_as_percent_of_the_mean_size": 12.6, "mean_absolute_difference_in_changes_between_members_as_percent_of_their_mean_size": 58.1}, "r²SCAN-D4 against ωB97M-V": {"on_each_member's_sign": {"agree": 5, "disagree": 0}, "on_each_pair's_order": {"agree": 6, "disagree": 2, "too_close_to_tell": 2}, "mean_difference": 0.028, "mean_absolute_difference_as_percent_of_the_mean_size": 15.9, "mean_absolute_difference_in_changes_between_members_as_percent_of_their_mean_size": 77.0}, "B2GP-PLYP-D3(BJ) against ωB97M-V": {"on_each_member's_sign": {"agree": 5, "disagree": 0}, "on_each_pair's_order": {"agree": 8, "disagree": 1, "too_close_to_tell": 1}, "mean_difference": -0.068, "mean_absolute_difference_as_percent_of_the_mean_size": 11.4, "mean_absolute_difference_in_changes_between_members_as_percent_of_their_mean_size": 51.4}, "CCSD(T) against ωB97M-V": {"on_each_member's_sign": {"agree": 5, "disagree": 0}, "on_each_pair's_order": {"agree": 8, "disagree": 1, "too_close_to_tell": 1}, "mean_difference": 0.132, "mean_absolute_difference_as_percent_of_the_mean_size": 9.9, "mean_absolute_difference_in_changes_between_members_as_percent_of_their_mean_size": 24.8}}}, {"quantity": "the peak of the total cross section for ionisation by electrons, in Å²", "methods_and_checks": ["The binary-encounter-Bethe (BEB) model, on PySCF's Hartree–Fock orbitals with its threshold moved to DFT's ionisation energy, or on G₀W₀'s levels from ωB97X-D3(BJ). Both have core potentials beyond Ne. On 1 measured peak cross section of a transition metal's compound, BEB on Hartree–Fock's levels is off by 0.30 Å² (2.0%), but that is too few to judge."], "members": [{"member": "W(NO)", "note": "The doublet of W(NO) lies too close to its quartet to be sure of its spin. In ωB97M-V, W(NO) is a mixture of spins (⟨S²⟩ is 4.22, against 3.75 for a pure quartet), and no energy is corrected for that.", "BEB on Hartree–Fock's levels": 9.17, "BEB on G₀W₀'s levels": 10.7}, {"member": "Fe(NO)", "note": "The methods disagree on the spin of Fe(NO): the doublet is lower in ωB97M-V, by up to 0.10 eV. The relaxed Fe(NO) is taken as the quartet in every method. In ωB97M-V, Fe(NO) is a mixture of spins (⟨S²⟩ is 5.19, against 3.75 for a pure quartet), and no energy is corrected for that.", "BEB on Hartree–Fock's levels": 6.4, "BEB on G₀W₀'s levels": 7.43}, {"member": "Co(NO)", "note": "Hartree–Fock settled in another electronic state than DFT's, so the sum on its levels is rougher than usual. The methods disagree on the spin of Co(NO): the triplet is lower in r²SCAN-D4 and B2GP-PLYP-D3(BJ), by up to 0.36 eV. The relaxed Co(NO) is taken as the singlet in every method. Its own record has more doubts.", "BEB on Hartree–Fock's levels": 6.86, "BEB on G₀W₀'s levels": 7.96}, {"member": "Rh(NO)", "BEB on Hartree–Fock's levels": 9.33, "BEB on G₀W₀'s levels": 11.2}, {"member": "Ir(NO)", "BEB on Hartree–Fock's levels": 10.7, "BEB on G₀W₀'s levels": 11.3}], "agreement": {"BEB on G₀W₀'s levels against BEB on Hartree–Fock's levels": {"on_each_member's_sign": {"agree": 5, "disagree": 0}, "on_each_pair's_order": {"agree": 10, "disagree": 0}, "mean_difference": 1.23, "mean_absolute_difference_as_percent_of_the_mean_size": 14.4, "mean_absolute_difference_in_changes_between_members_as_percent_of_their_mean_size": 27.5}}}, {"quantity": "the mean static electronic polarisability, in Å³", "methods_and_checks": ["ωB97M-V without its VV10 term, in PySCF, with all electrons in x2c-TZVPPall and diffuse functions. The polarisability is the electronic part alone, from the dipole in small static fields. The check that follows covers only the members that are marked as within it. On 16 measured polarisabilities (of hydrides, halides, three metallocenes and OsO4), ωB97M-V is off by a mean of 0.31 Å³ (3.6%), which passes the limit of 6% that was set beforehand, as do its trends."], "members": [{"member": "W(NO)", "note": "The doublet of W(NO) lies too close to its quartet to be sure of its spin. In ωB97M-V, W(NO) is a mixture of spins (⟨S²⟩ is 4.22, against 3.75 for a pure quartet), and no energy is corrected for that.", "ωB97M-V": 11.7}, {"member": "Fe(NO)", "note": "The methods disagree on the spin of Fe(NO): the doublet is lower in ωB97M-V, by up to 0.10 eV. The relaxed Fe(NO) is taken as the quartet in every method. In ωB97M-V, Fe(NO) is a mixture of spins (⟨S²⟩ is 5.19, against 3.75 for a pure quartet), and no energy is corrected for that.", "ωB97M-V": 9.41}, {"member": "Co(NO)", "note": "The methods disagree on the spin of Co(NO): the triplet is lower in r²SCAN-D4 and B2GP-PLYP-D3(BJ), by up to 0.36 eV. The relaxed Co(NO) is taken as the singlet in every method. In ωB97M-V, Co(NO) is a mixture of spins (⟨S²⟩ is 1.95, against 0.00 for a pure singlet), and no energy is corrected for that. Its own record has more doubts.", "ωB97M-V": 10.4}, {"member": "Rh(NO)", "ωB97M-V": 7.01}, {"member": "Ir(NO)", "ωB97M-V": 8.62}]}]}